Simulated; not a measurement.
{"series": "Cd on B in BAs", "what_changes": "the dopant's concentration, and with it the shape of its ordered array", "about": "These values are gathered from the members' own records, and the series may have further members that aren't given here. A pair of members is compared in the methods that have both. The methods disagree on it if two put it in opposite orders, each by more than any stated margin, and it's otherwise too close to tell if one is within that margin. Signs are counted likewise. A percentage is null where the mean size is within the margin. Agreement between methods doesn't show that they're right.", "quantities": [{"quantity": "free electrons for each dopant, with holes negative", "methods_and_checks": ["Plane-wave PAW calculations in VASP 6.6.1 (our patched build) of ordered supercells with the undoped lattice, on r²SCAN's structures (with rVV10 in a layered host), with no spin–orbit coupling. Our own script unfolds their bands onto the host's."], "members": [{"member": "1.56% of the B sites (5.7×10²⁰ cm⁻³)", "note": "In HSE06, r²SCAN, TASK and LAK its carriers are neither clearly free nor clearly bound. In HSE06, r²SCAN, TASK and LAK a band edge isn't well defined."}, {"member": "3.12% of the B sites (1.1×10²¹ cm⁻³)", "note": "In HSE06 and LAK its carriers are neither clearly free nor clearly bound. In HSE06 and LAK a band edge isn't well defined. In r²SCAN and TASK it mixes so much with the band that its mass is rough.", "r²SCAN": -1.0, "TASK": -1.0}, {"member": "6.25% of the B sites (2.3×10²¹ cm⁻³)", "note": "In HSE06 and LAK its carriers are neither clearly free nor clearly bound. In HSE06 and LAK a band edge isn't well defined.", "r²SCAN": -1.0, "TASK": -1.0}], "agreement": {"margin": 0.15, "TASK against r²SCAN": {"on_each_member's_sign": {"agree": 2, "disagree": 0}, "on_each_pair's_order": {"agree": 0, "disagree": 0, "too_close_to_tell": 1}, "mean_difference": 0.0, "mean_absolute_difference_as_percent_of_the_mean_size": 0.0, "mean_absolute_difference_in_changes_between_members_as_percent_of_their_mean_size": null}}}, {"quantity": "the change in the gap between the host's band edges, at the undoped lattice, in eV", "methods_and_checks": ["Plane-wave PAW calculations in VASP 6.6.1 (our patched build) of ordered supercells with the undoped lattice, on r²SCAN's structures (with rVV10 in a layered host), with no spin–orbit coupling. Our own script unfolds their bands onto the host's. None of these functionals has the carriers' dynamical screening, which narrows a real doped crystal's gap, and only the hybrid has part of their exchange. The gap's narrowing by carriers missed our check: for Si in β-Ga₂O₃ and Zn in GaAs, HSE06 gave only about 12% of that inferred from measurements, and the meta-GGAs about 5%. For 11 isovalent dopants in tetrahedral hosts and In₂O₃, HSE06's change of gap, with the lattice free, always had the measured sign, and a median error of 0.02 eV, or 18% (15 to 34% in the meta-GGAs). It missed our check on the differences between one host's dopants. The array's shape matters. For 147 dopants in two shapes of cell, scaled to one concentration, r²SCAN's change of gap differed by a median of 0.012 eV (28% of it), and for one in ten by over 0.04 eV, or more than its own size. The edges are the host's own, at Γ and at 0.80 of the way from Γ to X, and each is the mean of any states that the dopant splits, at one k-point of the cell. Its own states, a split-off one or another valley may lie further into the gap."], "members": [{"member": "1.56% of the B sites (5.7×10²⁰ cm⁻³)", "note": "In HSE06, r²SCAN, TASK and LAK its carriers are neither clearly free nor clearly bound. In HSE06, r²SCAN, TASK and LAK a band edge isn't well defined."}, {"member": "3.12% of the B sites (1.1×10²¹ cm⁻³)", "note": "In HSE06 and LAK its carriers are neither clearly free nor clearly bound. In HSE06 and LAK a band edge isn't well defined. In r²SCAN and TASK it mixes so much with the band that its mass is rough.", "r²SCAN": -0.298, "TASK": -0.297}, {"member": "6.25% of the B sites (2.3×10²¹ cm⁻³)", "note": "In HSE06 and LAK its carriers are neither clearly free nor clearly bound. In HSE06 and LAK a band edge isn't well defined.", "r²SCAN": -0.39, "TASK": -0.395}], "agreement": {"margin": 0.01, "TASK against r²SCAN": {"on_each_member's_sign": {"agree": 2, "disagree": 0}, "on_each_pair's_order": {"agree": 1, "disagree": 0}, "mean_difference": -0.002, "mean_absolute_difference_as_percent_of_the_mean_size": 0.9, "mean_absolute_difference_in_changes_between_members_as_percent_of_their_mean_size": 6.5}}}, {"quantity": "the change in the gap once the lattice is free, in eV", "methods_and_checks": ["Plane-wave PAW calculations in VASP 6.6.1 (our patched build) of ordered supercells with the undoped lattice, on r²SCAN's structures (with rVV10 in a layered host), with no spin–orbit coupling. Our own script unfolds their bands onto the host's. None of these functionals has the carriers' dynamical screening, which narrows a real doped crystal's gap, and only the hybrid has part of their exchange. The gap's narrowing by carriers missed our check: for Si in β-Ga₂O₃ and Zn in GaAs, HSE06 gave only about 12% of that inferred from measurements, and the meta-GGAs about 5%. For 11 isovalent dopants in tetrahedral hosts and In₂O₃, HSE06's change of gap, with the lattice free, always had the measured sign, and a median error of 0.02 eV, or 18% (15 to 34% in the meta-GGAs). It missed our check on the differences between one host's dopants. The array's shape matters. For 147 dopants in two shapes of cell, scaled to one concentration, r²SCAN's change of gap differed by a median of 0.012 eV (28% of it), and for one in ten by over 0.04 eV, or more than its own size. The edges are the host's own, at Γ and at 0.80 of the way from Γ to X, and each is the mean of any states that the dopant splits, at one k-point of the cell. Its own states, a split-off one or another valley may lie further into the gap. To that is added the undoped host's change of gap, in r²SCAN, under the strain that would free the doped cell."], "members": [{"member": "1.56% of the B sites (5.7×10²⁰ cm⁻³)", "note": "In HSE06, r²SCAN, TASK and LAK its carriers are neither clearly free nor clearly bound. In HSE06, r²SCAN, TASK and LAK a band edge isn't well defined."}, {"member": "3.12% of the B sites (1.1×10²¹ cm⁻³)", "note": "In HSE06 and LAK its carriers are neither clearly free nor clearly bound. In HSE06 and LAK a band edge isn't well defined. In r²SCAN and TASK it mixes so much with the band that its mass is rough.", "r²SCAN": -0.271, "TASK": -0.271}, {"member": "6.25% of the B sites (2.3×10²¹ cm⁻³)", "note": "In HSE06 and LAK its carriers are neither clearly free nor clearly bound. In HSE06 and LAK a band edge isn't well defined.", "r²SCAN": -0.337, "TASK": -0.343}], "agreement": {"margin": 0.01, "TASK against r²SCAN": {"on_each_member's_sign": {"agree": 2, "disagree": 0}, "on_each_pair's_order": {"agree": 1, "disagree": 0}, "mean_difference": -0.003, "mean_absolute_difference_as_percent_of_the_mean_size": 1.0, "mean_absolute_difference_in_changes_between_members_as_percent_of_their_mean_size": 9.1}}}, {"quantity": "the lattice's mean linear strain over the dopants' density, in Å³", "methods_and_checks": ["r²SCAN in VASP 6.6.1 (our patched build): the stress of an ordered supercell, relaxed at the undoped lattice, over the host's stiffness. Against measured lattices, for 17 dopants in Si, Ge, diamond, GaAs, GaSb and two oxides, the median error in the strain over the dopants' density was 0.25 Å³, or 9%, with every sign right, which passed our check. In those oxides, Nb's in SrTiO₃ was 1% too large, and Sn's in In₂O₃ 37% too small. It has no layered host."], "members": [{"member": "1.56% of the B sites (5.7×10²⁰ cm⁻³)", "note": "In HSE06, r²SCAN, TASK and LAK its carriers are neither clearly free nor clearly bound. In HSE06, r²SCAN, TASK and LAK a band edge isn't well defined.", "r²SCAN": 7.48}, {"member": "3.12% of the B sites (1.1×10²¹ cm⁻³)", "note": "In HSE06 and LAK its carriers are neither clearly free nor clearly bound. In HSE06 and LAK a band edge isn't well defined. In r²SCAN and TASK it mixes so much with the band that its mass is rough.", "r²SCAN": 7.47}, {"member": "6.25% of the B sites (2.3×10²¹ cm⁻³)", "note": "In HSE06 and LAK its carriers are neither clearly free nor clearly bound. In HSE06 and LAK a band edge isn't well defined.", "r²SCAN": 7.34}]}]}